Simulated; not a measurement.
{"formula": "BiScO3", "space_group": "R3c", "property": "point defect", "of": {"defect": "O vacancy"}, "method": {"name": "DD-RSH-CAM supercell at one k-point, with the atoms held where r²SCAN left them after a search in PBEsol, and corrected for its size", "program": "VASP 6.6.1, with our DFT code for the band gap and the permittivities, and pydefect 0.10.1 for the correction", "known_error": "Seven anion vacancies' levels were 0.2 eV from measured ones on average."}, "notes": ["Charges from +2 to −4 were calculated, in a supercell of 60 atoms whose images lie 10.0 Å apart. There, at one mean-value k-point, away from Γ, VASP relaxed 17 defect structures with PBEsol, and then, with r²SCAN, the best at each charge that the defect held. A relaxation stops, often at its first step in the second functional, once it is predicted to gain under 4 meV more in the first or 8 meV in the second, and that gain is counted. One that runs out of steps may have up to 50 meV left. The size correction (after Kumagai and Oba) uses a static permittivity of 26 to 40 by axis.", "VASP then ran DD-RSH-CAM on seven of the defect's structures and on the perfect cell, with the atoms held. Those are the states that were stable in r²SCAN or might become so, and the hybrid hasn't tested any other charge. The valence-band top is the perfect cell's highest level, moved by r²SCAN's step from its k-point to the true top, and the gap of 4.9 eV is DD-RSH-CAM's by our DFT code. These values leave out spin–orbit coupling, which narrows the ground state's gap by 0.46 eV. DD-RSH-CAM's share of exact exchange falls from 100% at short range to 18% at long range, which is the inverse of the crystal's electronic permittivity, and is half way between at 0.3 Å.", "Only the nearest neighbours are listed, so longer bonds may be left out.", "In our tests on nine oxides of Zn, Cd or main-group metals, DD-RSH-CAM's gap was always wider than the measured one, by 0.7 eV on average. So this gap may be too wide, and levels may lie nearer one edge or both than is given.", "The remaining notes are on the crystal's structure and ground state.", "With spin–orbit coupling a gap in r²SCAN is usually too narrow, so it needn't be nearer the real one than the gap without."], "caution": "Some of these results are doubtful; see the notes after them.", "structure": {"cell": {"a": 5.756, "c": 14.423}, "sites": [["Bi", "6a", 0, 0, 0], ["Sc", "6a", 0, 0, 0.2148], ["O", "18b", 0.1013, 0.359, 0.2772]], "relaxed_in": "r²SCAN", "starting_structure": "a calculated one from the Materials Project"}, "values": {"host_band_gap_eV": 4.88, "stable_charges": [2, 0, -2], "further_charges_may_be_stable": true, "transition_levels": [{"charges": "+2/0", "above_valence_band_eV": 3.1, "below_conduction_band_eV": 1.78}, {"charges": "0/-2", "above_valence_band_eV": 3.79, "below_conduction_band_eV": 1.08}]}, "ground_state": {"method": "r²SCAN", "program": "our DFT code", "energy_above_hull_meV_per_atom": 27, "magnetic_order": "none"}, "notes_on_the_results": {"notes": ["The study in r²SCAN has these doubts. A charge more negative than −2 would be unusual for this defect, and isn't counted. Whether a charge more negative than −2 is stable isn't known, since that turns on an energy that this method can't give. The hybrid ran only on its structures, so a level beside a charge of −3 isn't settled here either.", "As the Fermi level rises through the gap, the defect's charge seems to go from +2 to 0, then −2, then −3, then −4. (+2/0) lies 3.10 eV above the valence-band top and 1.78 eV below the conduction-band bottom. It takes more than one electron at once (negative U), and there the charge +1 lies 0.21 eV higher. (0/−2) lies 3.79 eV above the valence-band top and 1.08 eV below the conduction-band bottom. It takes more than one electron at once (negative U), and there the charge −1 lies 0.33 eV higher. (−2/−3) isn't settled, and came out 3.97 eV above the valence-band top and 0.90 eV below the conduction-band bottom. (−3/−4) isn't settled, and came out 4.65 eV above the valence-band top and 0.22 eV below the conduction-band bottom.", "Counting from the valence-band top, the study from r²SCAN's energies, in HSE06's gap of 4.3 eV, has (+2/0) at 2.62 eV; (0/−2) at 3.28 eV; (−2/−3) at 3.51 eV; (−3/−4) at 4.06 eV. That puts (+2/0) 1.66 eV, (0/−2) 1.00 eV, (−2/−3) 0.78 eV and (−3/−4) 0.23 eV below HSE06's conduction-band bottom. Not all of that study's levels are settled.", "At a charge of +2, its 2 nearest Sc (at first 2.05 to 2.19 Å away) move about 0.2 Å outwards, and its nearest Bi (at first 2.26 Å away) moves about 0.3 Å outwards. At a charge of 0, its 2 nearest Sc (at first 2.05 to 2.19 Å away) move about 0.15 Å outwards, and its nearest Bi (at first 2.26 Å away) moves about 0.35 Å inwards. At a charge of −2, its 2 nearest Sc (at first 2.05 to 2.19 Å away) move about 0.2 Å outwards, and its nearest Bi (at first 2.26 Å away) moves about 0.15 Å inwards. At a charge of −3, with one unpaired electron and 58% of the atoms' spin on one Bi, one Bi atom nearby moves 1.1 Å towards the site, and then has 3 Sc at 2.95 to 3.56 Å, 8 O at 3.00 to 3.34 Å and 1 Bi at 3.02 Å. At a charge of −4, one O atom nearby moves 1.0 Å away from the site, and then has 2 Sc at 2.03 to 2.21 Å and 1 Bi at 2.31 Å, while one other O atom moves 0.7 Å away from the site.", "At a charge of −3, DD-RSH-CAM leaves a force of 0.8 eV/Å, net of any in the perfect cell, on an atom, so that state might gain up to some tenths of an eV by relaxing.", "That near the conduction-band bottom, and at so high a charge, (−3/−4) may not lie in the gap at all, given the error of the correction for the cell's size. At a charge of −3 or −4 the defect has more electrons than its kind usually holds. The extra electrons may be trapped on the host's atoms beside it, and no run shows whether they would be lower if trapped far away.", "Another form of this crystal is 2 meV per atom lower, so this one may be unstable to a distortion that this supercell can't hold.", "The remaining notes are on the crystal's structure and ground state.", "Without spin–orbit coupling, a wide gap in r²SCAN of an oxide of Bi is typically within about 10% of the measured edge of absorption."]}, "run_times": {"this_property": ["Our DFT code, r²SCAN DFPT permittivity and Born charges with their ground state (10 atoms, 4×4×4 k-mesh, further k-points of its own for the field's response): 18 s on 4 vCPUs (AMD EPYC).", "Our DFT code, RPA@r²SCAN dielectric matrix at one q-point with its ground state (10 atoms, 4 k-points, 1,238 empty bands, 150 eV screening cutoff): 11 s on 16 vCPUs (AMD EPYC).", "Our DFT code, DD-RSH-CAM single point (10 atoms, 50 k-points): 22 s on 16 vCPUs (Intel Xeon).", "Our DFT code, DD-RSH-CAM's screened stand-in single point with band energies (10 atoms, 50 k-points, bands at 4 k-points): 36 s on 16 vCPUs (Intel Xeon).", "Our DFT code, r²SCAN single point (10 atoms, 4×4×4 k-mesh): 10 s on 4 vCPUs (Intel Xeon).", "Our DFT code, HSE06 single point with band energies (10 atoms, 50 k-points, bands at 4 k-points): 23 s on 16 vCPUs (AMD EPYC).", "Our DFT code, r²SCAN single point with band energies (10 atoms, 5×5×5 k-mesh, bands at 4 k-points): 6 s on 4 vCPUs (AMD EPYC 9R45).", "Our DFT code, r²SCAN DFPT Γ-point phonons, permittivity and Born charges with their ground state (10 atoms, 4×4×4 k-mesh, further k-points of its own for the field's response): 18 s on 16 vCPUs (AMD EPYC).", "pydefect, finite-size charge corrections, 26 runs: 2 to 3 s each on 4 vCPUs, summing to 57 s.", "Its runs, timed or not, include those on the perfect crystal, and the semilocal search for the defect's structures."]}}